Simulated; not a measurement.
{"formula": "Ti2CoRhSb2", "space_group": "Pm", "property": "Bader charges", "method": {"name": "r²SCAN, with Bader's analysis of the density", "program": "our DFT code", "known_error": "In our tests on over 100 crystals, our DFT code's and VASP's mean charges of an element differed by 0.01 e in the median, and by about 0.3 e at most, in perchlorates, where our DFT code's match a calculation with all the electrons."}, "notes": ["Sites are numbered by element in the order of the structure's list, and are given only where an element's atoms differ by 0.05 e or more.", "A Bader charge is not an oxidation state: in a salt it's usually smaller, and in an alloy it also counts how the atoms share the space.", "Our own script averages the atoms' charges, and gives any maximum of the density on a bond between two like atoms of a non-metal or metalloid to those atoms.", "The values leave out spin–orbit coupling.", "The remaining notes are on the crystal's structure and ground state.", "r²SCAN puts the magnetic metals Cr, Fe and Co too low in energy beside many of their compounds, so one that has been made can seem unstable, most of all where that element is among its competing phases."], "caution": "The crystal's structure or ground state is in some doubt; see the notes after the results.", "values": {"mean_charges_e": {"Ti": 1.42, "Co": -0.91, "Rh": -1.33, "Sb": -0.3}, "charges_of_unlike_sites_e": {"Ti1": 1.38, "Ti2": 1.42, "Ti3": 1.44, "Ti4": 1.44, "Ti5": 1.42, "Ti6": 1.45, "Ti7": 1.4, "Ti8": 1.42, "Sb1": -0.22, "Sb2": -0.4, "Sb3": -0.29, "Sb4": -0.3, "Sb5": -0.37, "Sb6": -0.3, "Sb7": -0.13, "Sb8": -0.4}, "mean_basin_volumes_Å3": {"Ti": 10.9, "Co": 15.8, "Rh": 21.1, "Sb": 24.2}}, "structure": {"cell": {"a": 7.336, "b": 4.224, "c": 14.042, "beta": 99.83}, "sites": [["Ti", "1a", 0, 0, 0], ["Ti", "1a", 0.2436, 0, 0.7512], ["Ti", "1a", 0.492, 0, 0.5024], ["Ti", "1a", 0.7458, 0, 0.2432], ["Ti", "1b", 0.0031, 0.5, 0.5034], ["Ti", "1b", 0.2449, 0.5, 0.2435], ["Ti", "1b", 0.4998, 0.5, 0.0028], ["Ti", "1b", 0.7563, 0.5, 0.7546], ["Co", "1a", 0.1854, 0, 0.5651], ["Co", "1a", 0.6863, 0, 0.0624], ["Co", "1a", 0.9398, 0, 0.8156], ["Co", "1b", 0.1857, 0.5, 0.0611], ["Rh", "1a", 0.4317, 0, 0.3087], ["Rh", "1b", 0.4362, 0.5, 0.8147], ["Rh", "1b", 0.6861, 0.5, 0.5661], ["Rh", "1b", 0.9354, 0.5, 0.3092], ["Sb", "1a", 0.1234, 0, 0.3808], ["Sb", "1a", 0.3706, 0, 0.1181], ["Sb", "1a", 0.6344, 0, 0.8791], ["Sb", "1a", 0.8828, 0, 0.6307], ["Sb", "1b", 0.1179, 0.5, 0.878], ["Sb", "1b", 0.3641, 0.5, 0.6248], ["Sb", "1b", 0.6231, 0.5, 0.3758], ["Sb", "1b", 0.8721, 0.5, 0.1183]], "relaxed_in": "r²SCAN", "starting_structure": "a calculated one from the Open Quantum Materials Database"}, "ground_state": {"method": "r²SCAN", "program": "our DFT code", "energy_above_hull_meV_per_atom": 13, "magnetic_order": "none"}, "notes_on_the_results": {"notes": ["The remaining notes are on the crystal's structure and ground state.", "Without spin–orbit coupling, a narrow gap in r²SCAN of a compound of Sb, Te, Hg or Tl can be too wide as well as too narrow."]}, "run_times": {"this_property": ["Our DFT code, r²SCAN single point with Bader charges (24 atoms, 100 k-points): 86 s on 16 vCPUs (AMD EPYC)."]}}